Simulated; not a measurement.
{"formula": "C", "space_group": "R-3m", "property": "core-level shift in X-ray photoemission", "of": {"line": "C 1s", "reference": "graphite, in space group 194"}, "method": {"name": "r²SCAN without spin–orbit coupling, with a core electron taken out of one atom in a supercell of 50 atoms, and the valence electrons relaxed (ΔSCF). Our own script subtracts the reference crystal's result", "program": "VASP 6.6.1", "known_error": "In our tests on 43 lines of metals it missed the measured shifts by 0.3 eV on average, and Pd's and Pt's in intermetallics were about 0.6 too high."}, "notes": ["A positive shift is a higher binding energy than the reference's. The initial-state part is from the level's depth in the ground state, and the screening part is positive where the hole is screened less well than in the reference. Satellites, vibrations and surfaces are left out.", "The level's depth is from the crystal's own cell, and the screening part from two runs of the supercell with the same settings, with the hole and without. There the hole's atom is a species of its own, and the others may have softer PAW files.", "The reference was calculated at its measured structure."], "caution": "Some of these results are doubtful; see the notes after them.", "values": {"binding_energy_from_the_fermi_level_eV": 284.09, "binding_energy_shift_eV": -0.31, "initial_state_part_eV": 0.01, "screening_part_eV": -0.31, "counted_from": "the Fermi level", "reference_counted_from": "the Fermi level"}, "structure": {"cell": {"a": 2.455, "c": 10.049}, "sites": [["C", "6c", 0, 0, 0.1667]], "relaxed_in": "r²SCAN+rVV10", "starting_structure": "a measured one from the Crystallography Open Database"}, "ground_state": {"method": "r²SCAN+rVV10", "program": "our DFT code", "energy_above_hull_meV_per_atom": 0, "magnetic_order": "none"}, "notes_on_the_results": {"notes": ["The crystal has too few states at the Fermi level to take the hole's electron, so the supercell is left charged, with no correction for that. The energies may be too low by 0.1 to 0.3 eV.", "The remaining notes are on the crystal's structure and ground state.", "The ground state's bands, in r²SCAN+rVV10, touch or overlap only slightly, and that functional can close a real gap."]}, "run_times": {"this_property": ["VASP, r²SCAN ground state with its core levels, 2 runs: 23 s (4 atoms, 7,290 k-points) and 25 s (2 atoms, 12,544 k-points) on 16 vCPUs (AMD EPYC).", "VASP, r²SCAN ΔSCF core-level binding energy from a ground state and a core-hole run, 3 runs: from 82 s (50 atoms, 4×4×4 k-mesh) to 6.3 min (96 atoms, 48 k-points) on 16 vCPUs (AMD EPYC), summing to 9.2 min.", "Together these used 2.7 vCPU-hours.", "Its runs, timed or not, include those on its reference."]}}